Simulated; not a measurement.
{"formula": "Fe3F8·2H2O", "space_group": "P-1", "property": "phonon spectrum", "method": {"name": "harmonic phonons by finite displacements in r²SCAN+U", "program": "The DFT code for the forces and phonopy 4.13 for the interpolation, with our own scripts for the force constants and sums", "known_error": "In our tests of r²SCAN on magnetic insulators, mostly with a U, the highest optical frequency at Γ, without any longitudinal shift, was typically 1% from the measured one and at worst 35% (17 crystals), and the entropy, which lacks the spins' part, up to 22% too low (4)."}, "notes": ["The force constants are from frozen waves at 8 distinct wavevectors, on a superlattice that is at least 10 Å across.", "The LO–TO splitting is from Born charges and ε∞ found by perturbation theory with PBEsol+U, on the crystal as relaxed in PBEsol+U, with a U of 3.5 eV on Fe, so the longitudinal modes and the highest frequency are less sure than the rest.", "The optical frequencies at Γ are without the shift of the longitudinal modes.", "The sums over the modes are given whether or not the crystal survives to each temperature, and leave out anharmonicity, thermal expansion and the spins' part.", "The forces are those of its calculated ferrimagnetic order at 0 K.", "An instability between the calculated wavevectors could be missed, as could a weak one to a uniform strain.", "The Debye temperature is that of a Debye spectrum with the same mean frequency, and can lie far from the usual one, which rests on the sound waves.", "The dispersion's lines are in the reciprocal axes of the conventional cell, and run from Γ up to the wave that doubles the primitive cell. A point with * is interpolated, which is least sure for the lowest branches, and can make a real mode imaginary. At ζ = 0 the longitudinal modes have their shift for that direction.", "Wavevectors q are in the reciprocal axes of the conventional cell.", "The remaining notes are on the crystal's structure and ground state.", "The crystal's structure is within 0.1 Å of space group C2/m.", "In our tests on five chlorides and bromides, the gap in r²SCAN with a U was up to 1.5 eV too narrow. We have tested no fluoride, whose gap may be several eV too narrow.", "r²SCAN+U can choose the wrong magnetic order, or give one to a crystal that really has none.", "With a U, an order of the d orbitals can distort a crystal far more than it really does."], "caution": "Some of these results are doubtful; see the notes after them.", "structure": {"cell": {"a": 5.297, "b": 5.3, "c": 7.389, "alpha": 71.39, "beta": 71.06, "gamma": 89.12}, "sites": [["Fe", "1a", 0, 0, 0], ["Fe", "1e", 0.5, 0.5, 0], ["Fe", "1f", 0.5, 0, 0.5], ["O", "2i", 0.2507, 0.7531, 0.4428], ["H", "2i", 0.1084, 0.8192, 0.3895], ["H", "2i", 0.3149, 0.6068, 0.3929], ["F", "2i", 0.1636, 0.0643, 0.7126], ["F", "2i", 0.1728, 0.6738, 0.0612], ["F", "2i", 0.3035, 0.1938, 0.0023], ["F", "2i", 0.4347, 0.3437, 0.2873]], "relaxed_in": "r²SCAN+U (U = 2.5 eV on Fe)", "starting_structure": "a measured one from the Crystallography Open Database"}, "values": {"has_imaginary_modes": false, "highest_frequency_cm-1": 3676, "optical_frequencies_at_gamma_cm-1": [69, 86, 112, 121, 132, 132, 144, 159, 160, 164, 169, 171, 190, 193, 204, 204, 205, 232, 255, 256, 271, 296, 300, 315, 356, 366, 367, 376, 394, 439, 472, 475, 478, 489, 501, 518, 530, 542, 610, 634, 672, 702, 1647, 1685, 3583, 3587, 3643, 3647], "highest_longitudinal_frequency_at_gamma_cm-1": 3676, "frequencies_at_zone_boundary_cm-1": {"q = (0, 0, 1/2)": [47, 52, 72, 75, 101, 107, 115, 120, 129, 132, 139, 166, 166, 184, 197, 198, 207, 212, 221, 226, 233, 234, 246, 271, 284, 288, 302, 356, 366, 388, 398, 416, 425, 440, 453, 499, 502, 518, 524, 550, 596, 619, 642, 672, 699, 1650, 1685, 3583, 3593, 3642, 3649], "q = (0, 1/2, 1/2)": [48, 72, 95, 98, 104, 108, 131, 132, 142, 147, 158, 161, 178, 179, 187, 190, 205, 220, 223, 230, 253, 255, 268, 279, 288, 289, 316, 325, 336, 339, 392, 406, 429, 474, 477, 481, 497, 505, 523, 556, 604, 607, 656, 671, 682, 1667, 1670, 3586, 3596, 3647, 3654], "q = (1/2, 0, 1/2)": [49, 72, 97, 98, 102, 108, 128, 136, 142, 145, 158, 158, 178, 179, 188, 192, 205, 217, 221, 232, 248, 251, 267, 279, 288, 294, 316, 324, 334, 341, 395, 403, 422, 477, 477, 480, 488, 520, 530, 558, 588, 622, 646, 672, 687, 1668, 1670, 3585, 3588, 3646, 3661], "q = (1/2, 1/2, 0)": [65, 71, 95, 99, 106, 122, 128, 133, 148, 155, 155, 168, 176, 186, 186, 193, 201, 207, 211, 214, 215, 238, 258, 264, 266, 283, 290, 334, 399, 404, 410, 417, 419, 424, 488, 501, 503, 513, 519, 551, 582, 593, 627, 653, 701, 1658, 1685, 3588, 3600, 3645, 3652], "q = (1/2, 1/2, 1/2)": [73, 76, 79, 86, 93, 96, 122, 136, 146, 158, 163, 165, 173, 177, 187, 189, 190, 202, 211, 218, 220, 221, 253, 256, 298, 308, 323, 332, 360, 378, 398, 419, 449, 470, 474, 484, 496, 514, 543, 565, 581, 584, 626, 640, 700, 1658, 1685, 3586, 3605, 3647, 3649], "q = (0, 1/2, 0)": [73, 78, 90, 106, 108, 111, 122, 131, 135, 136, 152, 166, 174, 186, 189, 195, 212, 216, 227, 233, 239, 250, 266, 272, 288, 308, 314, 315, 341, 344, 400, 403, 417, 476, 477, 482, 488, 509, 526, 563, 605, 625, 636, 671, 685, 1666, 1670, 3587, 3592, 3647, 3652], "q = (1/2, 0, 0)": [73, 77, 86, 105, 108, 110, 120, 131, 136, 138, 153, 167, 178, 185, 187, 194, 214, 214, 231, 233, 243, 253, 264, 271, 290, 305, 306, 314, 340, 344, 398, 400, 427, 468, 473, 480, 484, 518, 530, 565, 620, 626, 632, 669, 692, 1667, 1670, 3584, 3588, 3647, 3660]}, "dispersion_cm-1": {"(ζ, 0, 0)": {"ζ = 0": [0, 0, 0, 69, 86, 112, 121, 132, 133, 145, 160, 160, 164, 171, 173, 190, 193, 204, 204, 213, 245, 255, 270, 271, 300, 304, 317, 356, 367, 367, 386, 394, 439, 472, 475, 484, 489, 507, 528, 541, 610, 634, 635, 672, 705, 1648, 1685, 3583, 3587, 3643, 3663], "ζ = 1/4*": [46, 57, 75, 81, 101, 113, 117, 130, 137, 145, 156, 160, 172, 176, 178, 190, 197, 207, 223, 225, 243, 255, 268, 272, 292, 301, 310, 344, 349, 368, 382, 396, 449, 455, 471, 480, 501, 507, 529, 551, 617, 628, 635, 672, 699, 1654, 1680, 3583, 3588, 3645, 3662], "ζ = 1/2": [73, 77, 86, 105, 108, 110, 120, 131, 136, 138, 153, 167, 178, 185, 187, 194, 214, 214, 231, 233, 243, 253, 264, 271, 290, 305, 306, 314, 340, 344, 398, 400, 427, 468, 473, 480, 484, 518, 530, 565, 620, 626, 632, 669, 692, 1667, 1670, 3584, 3588, 3647, 3660]}, "(0, ζ, 0)": {"ζ = 0": [0, 0, 0, 69, 86, 112, 121, 132, 132, 145, 159, 160, 164, 170, 174, 191, 193, 204, 205, 214, 241, 255, 271, 272, 300, 302, 318, 356, 367, 367, 385, 394, 439, 475, 477, 481, 489, 508, 530, 536, 610, 624, 634, 672, 704, 1648, 1685, 3583, 3592, 3643, 3658], "ζ = 1/4*": [48, 58, 77, 80, 101, 113, 118, 130, 138, 144, 156, 159, 170, 177, 178, 188, 196, 207, 222, 225, 242, 254, 265, 273, 289, 300, 317, 344, 351, 365, 381, 397, 446, 456, 477, 484, 501, 501, 528, 548, 609, 626, 633, 671, 695, 1654, 1680, 3585, 3592, 3644, 3656], "ζ = 1/2": [73, 78, 90, 106, 108, 111, 122, 131, 135, 136, 152, 166, 174, 186, 189, 195, 212, 216, 227, 233, 239, 250, 266, 272, 288, 308, 314, 315, 341, 344, 400, 403, 417, 476, 477, 482, 488, 509, 526, 563, 605, 625, 636, 671, 685, 1666, 1670, 3587, 3592, 3647, 3652]}, "(0, 0, ζ)": {"ζ = 0": [0, 0, 0, 69, 86, 112, 121, 132, 132, 144, 160, 164, 165, 170, 176, 193, 198, 204, 204, 215, 232, 255, 257, 271, 297, 300, 318, 356, 366, 367, 383, 395, 439, 475, 476, 489, 501, 518, 518, 535, 610, 613, 634, 672, 702, 1650, 1685, 3583, 3595, 3643, 3647], "ζ = 1/4*": [30, 36, 67, 69, 81, 110, 123, 127, 132, 140, 141, 162, 168, 177, 193, 194, 201, 208, 208, 218, 231, 250, 252, 277, 284, 299, 306, 358, 366, 382, 385, 397, 439, 458, 463, 496, 500, 518, 528, 538, 603, 616, 638, 672, 700, 1650, 1685, 3583, 3594, 3642, 3648], "ζ = 1/2": [47, 52, 72, 75, 101, 107, 115, 120, 129, 132, 139, 166, 166, 184, 197, 198, 207, 212, 221, 226, 233, 234, 246, 271, 284, 288, 302, 356, 366, 388, 398, 416, 425, 440, 453, 499, 502, 518, 524, 550, 596, 619, 642, 672, 699, 1650, 1685, 3583, 3593, 3642, 3649]}}, "density_of_states": {"bin_width_cm-1": 200, "percent_of_modes": [32, 29, 19, 8, 0, 0, 0, 0, 4, 0, 0, 0, 0, 0, 0, 0, 0, 4, 4]}, "mean_frequency_cm-1": 621, "mean_frequency_by_element_cm-1": {"Fe": 256, "O": 391, "H": 1687, "F": 283}, "debye_temperature_of_the_mean_frequency_K": 1192, "widest_gap_cm-1": 1897, "branch_groups": [{"branches": 45, "range_cm-1": [0, 706], "kinetic_energy_percent": {"F": 53, "Fe": 20, "H": 14, "O": 13}}, {"branches": 2, "range_cm-1": [1647, 1686], "kinetic_energy_percent": {"H": 93}}, {"branches": 2, "range_cm-1": [3583, 3610], "kinetic_energy_percent": {"H": 96}}, {"branches": 2, "range_cm-1": [3642, 3676], "kinetic_energy_percent": {"H": 93}}], "zero_point_energy_meV_per_atom": 115.6, "vibrational_free_energy_meV_per_atom": {"50 K": 115, "100 K": 114, "200 K": 104, "298 K": 87, "600 K": 1, "1000 K": -163}, "vibrational_entropy_J_per_K_mol_atoms": {"50 K": 1.4, "100 K": 5.3, "200 K": 13.3, "298 K": 19.9, "600 K": 33.6, "1000 K": 44.8}, "isochoric_heat_capacity_J_per_K_mol_atoms": {"50 K": 3.2, "100 K": 8.4, "200 K": 14.8, "298 K": 17.9, "600 K": 21.1, "1000 K": 22.5}, "isochoric_specific_heat_at_298_K_J_per_g_K": 0.854, "mean_on_site_force_constant_N_per_m": {"Fe": 283, "O": 597, "H": 280, "F": 118}, "rms_displacement_along_one_axis_at_298_K_Å": {"Fe": 0.087, "O": 0.144, "H": 0.193, "F": 0.124}, "rms_displacement_along_one_axis_at_0_K_Å": {"Fe": 0.042, "O": 0.077, "H": 0.149, "F": 0.067}, "rms_displacement_by_axis_at_298_K_Å": {"Fe": {"a": 0.086, "b": 0.086, "c": 0.089}, "O": {"a": 0.132, "b": 0.132, "c": 0.137}, "H": {"a": 0.18, "b": 0.179, "c": 0.188}, "F": {"a": 0.122, "b": 0.121, "c": 0.129}}}, "ground_state": {"method": "r²SCAN+U", "program": "dft", "energy_above_hull_meV_per_atom": 0, "magnetic_order": "ferrimagnetic", "kind_of_order_is_decided_in_this_method": false}, "notes_on_the_results": {"notes": ["The zone's boundary is listed only where a wave doubles the cell. The softest mode there has 50% of its kinetic energy on Fe and 49% on F.", "Its d or f orbitals are ordered, and how its modes split depends on which of their states the search found.", "The remaining notes are on the crystal's structure and ground state.", "The crystal's relaxation began in space group C2/m with 17 atoms in the primitive cell, and didn't keep that symmetry.", "The magnetic order is undecided, since the lowest states are too close to rank with confidence."]}, "run_times": {"this_property": ["r²SCAN+U single point, 253 runs (spin-polarised): from 43 s (17 atoms, 384 k-points) to 4.2 min (34 atoms, 192 k-points) on 16 vCPUs, summing to 9.2 h.", "PBEsol+U single point, 4 runs (17 atoms, spin-polarised): from 9 s (36 k-points, light settings) to 17 s (54 k-points) on 4 vCPUs (AMD EPYC), summing to 55 s.", "PBEsol+U single point, 2 runs (17 atoms, spin-polarised): 22 s (245 k-points) and 25 s (288 k-points) on 16 vCPUs (AMD EPYC).", "PBEsol+U search for the lowest filling of the orbitals, 2 runs (17 atoms, 18 k-points, spin-polarised, light settings): 13 to 20 s each on 4 vCPUs (AMD EPYC).", "PBEsol+U relaxation (17 atoms, 120 k-points, spin-polarised, 7 steps): 26 s on 16 vCPUs (AMD EPYC).", "PBEsol+U single point with band energies, 2 runs (17 atoms, 245 k-points, spin-polarised): 20 s (bands at 89 k-points) and 22 s (bands at 368 k-points) on 16 vCPUs (AMD EPYC).", "PBEsol+U DFPT permittivity and Born charges with their ground state (17 atoms, 245 k-points, further k-points of its own for the field's response, spin-polarised): 6.2 min on 16 vCPUs (AMD EPYC).", "phonopy, phonon spectrum and thermal properties from given force constants (17 atoms): 9 s on 4 vCPUs (AMD EPYC).", "phonopy, phonon density of states from given force constants (17 atoms): 4 s on 4 vCPUs (AMD EPYC).", "phonopy, phonon dispersion from given force constants (17 atoms): 2 s on 4 vCPUs (AMD EPYC).", "Together these used 150 vCPU-hours."]}}